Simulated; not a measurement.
{"formula": "NiPt9Zn2", "space_group": "P4/mmm", "property": "Bader charges", "method": {"name": "r²SCAN, with Bader's analysis of the density", "program": "our DFT code", "known_error": "In our tests on over 100 crystals, our DFT code's and VASP's mean charges of an element differed by 0.01 e in the median, and by about 0.3 e at most, in perchlorates, where our DFT code's match a calculation with all the electrons."}, "notes": ["Sites are numbered by element in the order of the structure's list, and are given only where an element's atoms differ by 0.05 e or more.", "A Bader charge is not an oxidation state: in a salt it's usually smaller, and in an alloy it also counts how the atoms share the space.", "Our own script averages the atoms' charges, and gives any maximum of the density on a bond between two like atoms of a non-metal or metalloid to those atoms.", "Electrons between the atoms, as in an electride, count as an atom's unless the density has a maximum there.", "The values leave out spin–orbit coupling.", "The remaining notes are on the crystal's structure and ground state.", "r²SCAN can give a metal moments that are too large, or that the real one lacks, and can choose the wrong order."], "structure": {"cell": {"a": 3.887, "c": 11.604}, "sites": [["Ni", "1a", 0, 0, 0], ["Pt", "1c", 0.5, 0.5, 0], ["Pt", "2e", 0, 0.5, 0.5], ["Pt", "2h", 0.5, 0.5, 0.332], ["Pt", "4i", 0, 0.5, 0.1637], ["Zn", "2g", 0, 0, 0.3326]], "relaxed_in": "r²SCAN", "starting_structure": "a calculated one from the Alexandria database"}, "values": {"mean_charges_e": {"Ni": 0.56, "Pt": -0.24, "Zn": 0.81}, "charges_of_unlike_sites_e": {"Pt1": -0.18, "Pt2": -0.27, "Pt3": -0.27, "Pt4": -0.23}, "mean_basin_volumes_Å3": {"Ni": 9.9, "Pt": 16.2, "Zn": 9.7}}, "ground_state": {"method": "r²SCAN", "program": "our DFT code", "energy_above_hull_meV_per_atom": 2, "magnetic_order": "antiferromagnetic"}, "run_times": {"this_property": ["Our DFT code, r²SCAN single point with Bader charges (24 atoms, 243 k-points, spin-polarised): 71 s on 16 vCPUs (AMD EPYC)."]}}